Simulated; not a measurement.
{"formula": "BiSb3Te6", "space_group": "Cm", "property": "point defect", "of": {"defect": "Pm on Bi's site"}, "method": {"name": "HSE06 supercell at one k-point, with the atoms held where r²SCAN+rVV10 left them after a search in PBEsol, and corrected for its size, with the 4f electrons of Pm held in the core, as many as Pm³⁺ has", "program": "VASP 6.6.1, with our DFT code for the band gap and the permittivities, and pydefect 0.10.1 for the correction", "known_error": "This sort of defect wasn't checked systematically, but donors' levels deeper than 0.1 eV were 0.3 eV from measured ones on average, and anion vacancies' 0.5 eV; any level at which the 4f shell of Pm gains or loses an electron is missing, and so is any charge that needs one."}, "notes": ["The 4f electrons of Pm are held in the core, so any band edge, level or trapping that they would bring is left out.", "An electron that might trap itself beside it wasn't sought. Only the nearest neighbours are listed, so longer bonds may be left out.", "The remaining notes are on the crystal's structure and ground state.", "The ground state's two gaps alone don't show whether spin–orbit coupling has inverted the bands.", "Without spin–orbit coupling, the gap in r²SCAN+rVV10 of a compound of Pb, Bi or Po can be far wider than the real one, as it is in PbTe and Bi₂Te₃.", "With spin–orbit coupling a gap in r²SCAN+rVV10 is usually too narrow, unless the bands are inverted, so it needn't be nearer the real one than the gap without."], "caution": "Some of these results are doubtful; see the notes after them.", "structure": {"cell": {"a": 20.88, "b": 4.313, "c": 7.473, "beta": 96.87}, "sites": [["Bi", "2a", 0, 0, 0], ["Sb", "2a", 0.1931, 0, 0.3981], ["Sb", "2a", 0.4961, 0, 0.5022], ["Sb", "2a", 0.6881, 0, 0.8981], ["Te", "2a", 0.095, 0, 0.6962], ["Te", "2a", 0.2715, 0, 0.0896], ["Te", "2a", 0.4147, 0, 0.7988], ["Te", "2a", 0.5965, 0, 0.2028], ["Te", "2a", 0.7718, 0, 0.5937], ["Te", "2a", 0.9153, 0, 0.3132]], "relaxed_in": "r²SCAN+rVV10", "starting_structure": "a calculated one from the Alexandria database"}, "values": {"host_band_gap_eV": 0.52, "stable_charges": [0], "transition_levels": []}, "ground_state": {"method": "r²SCAN+rVV10", "program": "our DFT code", "energy_above_hull_meV_per_atom": 0, "magnetic_order": "none"}, "notes_on_the_results": {"notes": ["Charges from +2 to −2 were calculated, in a supercell of 50 atoms whose images lie 11.4 Å apart. There, at one mean-value k-point, away from Γ, VASP relaxed 13 defect structures with PBEsol, and then, with r²SCAN+rVV10, the best at each charge that the defect held. A relaxation stops, often at its first step in the second functional, once it is predicted to gain under 4 meV more in the first or 8 meV in the second, and that gain is counted. One that runs out of steps may have up to 50 meV left. The size correction (after Kumagai and Oba) uses a static permittivity of 24 to 196 by axis, from our DFT code's perturbation theory with r²SCAN. That functional gives this crystal a direct gap of only 0.38 eV, so the permittivity is a rough one, from a coarse k-mesh that avoids the points of high symmetry.", "VASP then ran HSE06 on one of the defect's structures and on the perfect cell, with the atoms held. Those are the states that were stable in r²SCAN or might become so, and the hybrid hasn't tested any other charge. The valence-band top is the perfect cell's highest level, moved by r²SCAN's step from its k-point to the true top, and the gap of 0.5 eV is HSE06's by our DFT code. These values leave out spin–orbit coupling, which narrows the ground state's gap by 0.29 eV.", "The defect is neutral at every Fermi level, with no level found in the gap. No positive state was found to be stable in the gap. No negative state was found to be stable in the gap.", "Counting from the valence-band top, the study from r²SCAN+rVV10's energies, in the same gap, has no level in the gap.", "At a charge of 0, it has 6 Te at 3.16 Å, where Bi had 6 Te at 3.07 to 3.21 Å."]}, "run_times": {"this_property": ["Our DFT code, r²SCAN single point, 2 runs (10 atoms): 8 s (36 k-points) and 26 s (135 k-points) on 4 vCPUs (AMD EPYC).", "Our DFT code, r²SCAN single point with band energies (10 atoms, 80 k-points, bands at 130 k-points): 25 s on 16 vCPUs (AMD EPYC).", "Our DFT code, r²SCAN single point with band energies, 3 runs (10 atoms): from 19 s (64 k-points, bands at 4 k-points) to 23 s (80 k-points, bands at 5 k-points) on 4 vCPUs (AMD EPYC), summing to 63 s.", "Our DFT code, HSE06 single point with band energies (10 atoms, 64 k-points, bands at 6 k-points): 6.8 min on 16 vCPUs (AMD EPYC).", "Our DFT code, r²SCAN DFPT permittivity and Born charges with their ground state (10 atoms, 25 k-points): 2.1 min on 16 vCPUs (AMD EPYC).", "Our DFT code, r²SCAN DFPT Γ-point phonons with their ground state (10 atoms, 25 k-points): 9.8 min on 16 vCPUs (AMD EPYC).", "pydefect, finite-size charge corrections, 12 runs: 2 to 3 s each on 4 vCPUs (Intel Xeon), summing to 27 s.", "Its runs, timed or not, include those on the perfect crystal, and the semilocal search for the defect's structures."]}}